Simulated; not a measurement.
{"formula": "Mg4P2O", "space_group": "I4/mmm", "property": "relaxed structure and formation energy", "method": {"name": "r²SCAN", "program": "dft", "known_error": "On compounds other than oxides and halides in our tests, it missed measured formation enthalpies by 0.06 eV per atom and volumes by 1.6% on average. Its competing phases and elements may have used any of our builds. Put on one zero, their energies agreed within 0.13 meV per atom in nine of ten, but about one magnetic run in fifty ended in another state."}, "notes": ["A learned potential took the relaxation's first steps, and DFT finished it. No distortion of lower symmetry was looked for, except any that an order of spins or orbitals brings, so the crystal may be unstable against one.", "The hull is built from a list of measured and predicted phases of these elements, in the same method. Most of those were relaxed by a learned potential and then loosely by DFT, which in a few left the potential's cell as it was.", "A label such as Mg1 counts that element's sites, in the structure's order.", "The formation energy is relative to hcp Mg, black P (measured enthalpies usually start from red P or else from white P, which lies higher) and O₂ molecules.", "Our list of phases has no other structure of this formula, so none was compared.", "The gap in r²SCAN is typically 20 to 30% too narrow, by our tests."], "values": {"formation_energy_eV_per_atom": -1.344, "energy_above_hull_meV_per_atom": 94, "cohesive_energy_eV_per_atom": 3.69, "band_gap_eV": 1.98, "gap_is_direct": false, "least_direct_gap_eV": 2.38, "density_g_per_cm3": 2.68, "volume_Å3_per_atom": 15.48, "magnetic_order": "none", "dimensions_of_bonding": 3, "is_polar": false, "nearest_neighbours_Å": {"Mg–O": 2.01, "Mg–P": 2.56}, "neighbours": {"Mg1": "2 O at 2.01 Å (180° apart) and 4 P at 2.74 Å [MgO₂P₄ octahedron, angles 86 to 94°]", "Mg2": "1 O at 2.30 Å and 5 P (1 at 2.56 and 4 at 2.87 Å) [MgOP₅ octahedron, uneven bonds, angles 81 to 99°]", "P": "9 Mg (1 at 2.56, 4 at 2.74 and 4 at 2.87 Å)", "O": "6 Mg (4 at 2.01 and 2 at 2.30 Å)"}, "shortest_distances_of_other_pairs_Å": {"Mg–Mg": 2.84}, "lowest_mixture_of_other_formulas": [{"formula": "Mg3P2", "space_group": "Ia-3", "share_of_atoms": 0.714, "formation_energy_eV_per_atom": -0.824, "structure_is_from": "the Materials Project"}, {"formula": "MgO", "space_group": "Fm-3m", "share_of_atoms": 0.286, "formation_energy_eV_per_atom": -2.973, "structure_is_from": "the Materials Project"}], "energy_above_that_mixture_meV_per_atom": 94}, "structure": {"cell": {"a": 4.018, "c": 13.427}, "sites": [["Mg", "4c", 0, 0.5, 0], ["Mg", "4e", 0, 0, 0.171], ["P", "4e", 0, 0, 0.3614], ["O", "2a", 0, 0, 0]], "relaxed_in": "r²SCAN", "before_relaxation": {"source": "a guess, made by putting other elements into another crystal's structure, and relaxing or resizing it with learned potentials", "space_group": "I4/mmm", "cell": {"a": 4.016, "c": 13.404}, "sites": [["Mg", "4c", 0, 0.5, 0], ["Mg", "4e", 0, 0, 0.1706], ["P", "4e", 0, 0, 0.3608], ["O", "2a", 0, 0, 0]]}}, "notes_on_the_results": {"notes": ["Through its 4 P and 2 O, Mg1 shares faces with 8 Mg, edges with 2 Mg, and corners with 14 Mg (Mg–O/P–Mg 128 to 180°). Through its 5 P and 1 O, Mg2 shares faces with 4 Mg, edges with 8 Mg, and corners with 17 Mg (Mg–O/P–Mg 128 to 180°).", "The relaxed crystal is itself among the listed phases, one built by analogy with a form of Ca₄P₂O.", "No moments survive from a start with parallel spins.", "The band gap is indirect, from Γ to the zone-boundary point k = (0.5, 0.5, 0). The least direct gap lies at the zone-boundary point k = (0, 0, 1). Here k is in the reciprocal axes of the conventional cell."]}, "run_times": {"relaxation_and_ground_state": ["The learned potential PET-MAD, first guess at the structure, which DFT may not use (7 atoms): 12 s on 4 vCPUs (AMD EPYC).", "r²SCAN single point, 2 runs (7 atoms): 5 s (400 k-points) and 7 s (100 k-points, spin-polarised) on 4 vCPUs (AMD EPYC).", "r²SCAN relaxation (7 atoms, 100 k-points, 5 steps): 7 s on 4 vCPUs (AMD EPYC).", "r²SCAN single point with band energies, 3 runs (7 atoms, 100 k-points): from 5 s (bands at 23 k-points) to 7 s (bands at 60 k-points) on 4 vCPUs (AMD EPYC), summing to 17 s.", "Together these used 3.2 vCPU-minutes."]}}